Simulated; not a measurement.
{"formula": "CdCr2Se4", "space_group": "Fd-3m", "property": "the thermal expansion, the Grüneisen parameter, and the volume and bulk modulus when warm", "method": {"name": "quasi-harmonic phonons, starting from the crystal as relaxed in r²SCAN", "program": "The DFT code; the learned potential PET-OMat", "settings": {"functional": "r2SCAN", "axes": false}, "run_in": "r²SCAN", "by_quantity": ["bulk modulus: r²SCAN, Reuss's bound at 300 K", "Grüneisen parameter, linear thermal expansion: r²SCAN, quasi-harmonic to first order, at 300 K", "heat capacity: r²SCAN, quasi-harmonic to first order, at constant pressure, with the electrons' part, if any, at 300 K", "mean linear thermal expansion: r²SCAN, quasi-harmonic to first order"], "in_general": "Phonons at a few wavevectors are calculated with the crystal pulled and pushed, after relaxing it in the chosen functional. Grüneisen's relation gives the expansion, at the volume of 0 K. Further anharmonicity and magnetic disorder are left out. For 50 simple crystals at 300 K, PBEsol and r²SCAN were typically 5–10% off measurement, and one time in ten a quarter off (Adachi, 2009; Corruccini and Gniewek, 1961; others). The DFT code gives the forces and stresses. Our own scripts take the compliance and the phonons by finite differences, and sum over the modes. Learned potentials, on structures that they relaxed, usually guide the choice of wavevectors and swelling.", "caveats": ["Learned potentials only chose its wavevectors and screened its stability.", "This first-order formula was chosen here over the full quasi-harmonic one because it matched measured expansions better, and this crystal may have been among those compared."]}, "values": {"mean_linear_thermal_expansion_at_300_K_by_r²SCAN_in_10⁻⁶/K": 8.6, "mean_linear_thermal_expansion_from_300_to_1000_K_by_r²SCAN_in_10⁻⁶/K": 9.1, "mean_Grüneisen_parameter_at_300_K_by_r²SCAN": 1.09, "thermal_pressure_coefficient_at_300_K_by_r²SCAN_in_MPa/K": 1.87, "Reuss_bulk_modulus_at_300_K_by_r²SCAN_in_GPa": "70.7 (and 73.2 at 0 K without vibrations)", "heat_capacity_at_constant_pressure_at_300_K_by_r²SCAN_in_J/(K·mol_of_atoms)": 23.6, "volume_at_300_K_with_vibrations_by_r²SCAN_in_Å³_per_atom": "22.76 (and 22.56 without them)", "mean_linear_thermal_expansion_at_300_K_in_the_full_quasi-harmonic_approximation_by_r²SCAN_in_10⁻⁶/K": 9.0, "share_of_the_positive_part_of_the_expansion_at_300_K_that_modes_with_a_negative_Grüneisen_parameter_cancel_by_r²SCAN_in_%": 2}, "structure": {"origin_choice": 2, "cell": {"a": 10.81}, "sites": [["Cd", "8a", 0.125, 0.125, 0.125], ["Cr", "16d", 0.5, 0.5, 0.5], ["Se", "32e", 0.2646, 0.2646, 0.2646]], "relaxed_in": "r²SCAN", "starting_structure": "a measured one from the Crystallography Open Database"}, "notes_on_the_results": {"notes": ["Thermal expansion, quasi-harmonic to first order, in the DFT code with r²SCAN. The phonons are frozen waves at 3 special wavevectors, in supercells of up to 56 atoms, with the crystal pulled and pushed by up to 0.8%. As a check, a set that samples the zone more coarsely (one special wavevector, in a supercell of 28 atoms) gives a mean coefficient of 8.4 × 10⁻⁶/K and a mean Grüneisen parameter of 1.06. Both sets were chosen by the learned potential PET-OMat, which gives 12.4 × 10⁻⁶/K for the mean coefficient, on a structure that the potential relaxed and DFT didn't.", "At 300 K the mean linear coefficient is 8.6 × 10⁻⁶/K. The mean coefficient is 5.0 at 100 K, 7.8 at 200 K, 8.9 at 400 K, 9.1 at 500 K, 9.2 at 700 K, 9.3 at 1000 K and 9.3 at 1300 K, and averages 9.1 from 300 to 1000 K. The modes and the stiffness are kept as at 0 K, so a real crystal's coefficient usually rises further when hot.", "At 300 K the coefficient is the mean Grüneisen parameter, 1.09, times the heat capacity, 1.72 J/(K cm³), over three times the bulk modulus, 72.1 GPa by Reuss's bound, all at the volume that zero-point motion gives at 0 K. The first two multiply to the thermal pressure coefficient, by which the pressure rises at fixed volume: 1.87 MPa/K. The full quasi-harmonic approximation, which lets the crystal soften as it swells and here, as a simplification, takes each frequency as a straight line in the strain, gives 9.0 × 10⁻⁶/K, and in insulators tends to overshoot.", "The lowest third of the modes, at 88 cm⁻¹ on average and with 54% of their kinetic energy on Se, have a Grüneisen parameter of 0.45, and add 1.3 × 10⁻⁶/K to the mean coefficient. For the middle third (169 cm⁻¹, 85% on Se) those are 1.34 and 3.6, and for the highest (250 cm⁻¹, 65% on Cr) 1.52 and 3.8. In the coarser set of wavevectors the parameters differ from these by up to 0.05, and the frequencies by up to 1%. Modes with a negative Grüneisen parameter cancel 2% of what the rest adds. In the coarser set that share is 5%.", "Zero-point motion changes the static crystal's volume by +0.40%, and warming to 300 K by a further +0.51%, which makes 22.76 Å³ per atom. That takes the bulk modulus from the static crystal's 73.2 GPa to 70.7. The heat capacity at 300 K is 23.4 J/(K·mol of atoms) at constant volume, and 23.6 at constant pressure.", "The calculated modes' frequencies follow, in cm⁻¹ at the volume of 0 K, with each one's Grüneisen parameter under an even pressure in brackets. At q = (1/2, 0, 0), which stands for 25.0% of the zone: 2 × 37 (−0.14), 62 (1.20), 2 × 74 (−0.15), 83 (0.94), 2 × 85 (0.65), 88 (0.50), 98 (−0.14), 2 × 98 (0.53), 130 (0.74), 2 × 137 (1.20), 140 (0.52), 148 (0.66), 148 (1.15), 149 (1.13), 159 (1.03), 2 × 160 (1.33), 182 (1.60), 2 × 189 (1.79), 200 (1.58), 2 × 206 (1.86), 223 (1.54), 226 (1.84), 230 (1.53), 231 (1.74), 233 (1.58), 2 × 238 (1.53), 2 × 254 (1.60), 270 (1.49), 2 × 275 (1.25), 277 (1.19), 278 (1.53). At q = (1/2, 1/2, 0), which stands for 50.0% of the zone: 41 (−0.64), 52 (0.01), 66 (−0.14), 69 (0.06), 82 (0.45), 84 (0.90), 84 (0.77), 87 (0.70), 90 (−0.25), 96 (1.24), 101 (0.63), 118 (0.82), 118 (0.65), 137 (0.58), 137 (1.06), 143 (1.19), 144 (0.77), 147 (1.14), 149 (1.04), 150 (1.11), 156 (1.27), 163 (1.24), 184 (1.49), 189 (1.70), 192 (1.83), 200 (1.69), 203 (1.81), 203 (1.80), 225 (1.60), 230 (1.73), 230 (1.60), 230 (1.73), 231 (1.58), 242 (1.52), 246 (1.46), 251 (1.52), 255 (1.60), 261 (1.46), 267 (1.42), 272 (1.48), 275 (1.42), 282 (1.17). At W, which stands for 25.0% of the zone: 2 × 63 (−0.27), 2 × 64 (−0.28), 2 × 84 (0.57), 2 × 87 (1.23), 2 × 100 (0.39), 2 × 119 (1.17), 2 × 121 (0.95), 2 × 133 (0.66), 2 × 146 (0.96), 2 × 150 (1.07), 2 × 159 (1.27), 2 × 189 (1.50), 2 × 196 (1.81), 2 × 198 (1.83), 2 × 228 (1.68), 2 × 229 (1.64), 2 × 240 (1.53), 2 × 253 (1.39), 2 × 256 (1.64), 2 × 267 (1.54), 2 × 269 (1.26). Here q is in the reciprocal axes of the conventional cell.", "In DFT the crystal is stable at the wavevectors that were calculated, near the volume that zero-point motion gives it, and hasn't been tested elsewhere. It is stable throughout the zone in the learned potential PET-OMat, on a structure that the potential relaxed and DFT didn't. Left out are defects, melting and other changes of phase, and any anharmonicity beyond the modes' shift with strain. The spins keep their order at 0 K, so what its loss does to the volume, which makes Invar and other magnets shrink, is left out too."]}, "run_times": {"this_calculation": ["The learned potential PET-OMat, relaxation, and quasi-harmonic phonons in supercells (14-atom unit cell): 69 s on 4 vCPUs (AMD EPYC).", "r²SCAN single point, 8 runs (14 atoms, 6×6×6 k-mesh, spin-polarised): 43 s to 3.1 min each on 4 vCPUs (Intel Xeon), summing to 15 min.", "r²SCAN single point, 34 runs (spin-polarised): from 7.0 min (28 atoms, 96 k-points) to 1.7 h (56 atoms, 48 k-points) on 16 vCPUs, summing to 21 h.", "r²SCAN single point, 6 runs (56 atoms, 4×4×4 k-mesh, spin-polarised): 13 to 32 min each on 32 vCPUs (AMD EPYC), summing to 1.8 h.", "Together these used 401 vCPU-hours."]}}